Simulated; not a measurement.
{"molecule": "MoMeCl2", "what": "How dichloro(methyl)molybdenum ionises, takes up an electron and breaks into ions, in the gas", "formula": "CH3Cl2Mo", "ligands": {"Me": "methyl"}, "about": "Each species is calculated as one molecule in vacuum, in its lowest form found. Molecules are chosen to fill series, and some have never been made.", "series": ["The ions of MMeCl2, in the gas", "The ions of MoCl2X, in the gas", "The ions of MoMeX2, in the gas", "The ions of MoMe₃₋ₙClₙ, in the gas", "The ions of MoMeClₙ, in the gas", "Ions by the loss of Me from MMeCl2, in the gas", "Ions by the loss of X from MoCl2X, in the gas", "Ions by the loss of Me from MoMeX2, in the gas", "Ions by the loss of Me from MoMeClₙ, in the gas", "Ions by the loss of Cl from MMeCl2, in the gas", "Ions by the loss of Cl from MoCl2X, in the gas", "Ions by the loss of X from MoMeX2, in the gas", "Ions by the loss of Cl from MoMeClₙ, in the gas"], "method": {"program": "PySCF 2.15.1, with density fitting. Our own code converges most of its orbitals, by direct minimisation, moves the atoms, and does some of its sums in a faster order.", "structures": "Relaxed in ωB97X-D3(BJ) and def2-TZVP (def2-SVP on C and H past 12 atoms), with core potentials beyond Kr, and with diffuse s and p functions for an anion. Differences of its forces gave the harmonic vibrations. Hirshfeld's charges and spins rest on spherical, spin-restricted Hartree–Fock atoms in their ground configurations, with fractional fillings.", "search": "A neutral's shapes, conformers and spins were searched with the learned potential OrbMol-v2, and then with DFT. Each ion was relaxed in its likely spins, first in def2-SVP, from the neutral's structure, from forms that the potential proposed and, with up to 8 atoms, from stretched and bent ones. It's the lowest form that any start reached, even if its bonds changed. Other isomers weren't searched for, and may lie lower.", "energies": "Differences of single points on those structures, with all electrons and scalar relativity (X2C), in x2c-TZVPPall with diffuse s, p and d functions (on H, x2c-TZVPall with a diffuse s). Each electronic state is the lowest found in ωB97X-D3(BJ), and the other methods start from it. Open shells are unrestricted, and so is a singlet where that was found to lower it. The main method is ωB97M-V, whose VV10 term is added after convergence, and B2GP-PLYP is a double hybrid. Each species has the spin that is lowest in ωB97M-V, unless all three other functionals put another lower. PBE0, and r²SCAN more so, tend to spread a hole or an extra electron too widely, which makes such ions too stable. An anion counts only if it holds its electron, in ωB97M-V and at its own structure, since the energy of one that doesn't depends on the basis.", "CCSD(T)": "On BHandHLYP's determinant of the same state, in x2c-QZVPPall with diffuse s to f functions (on H, x2c-TZVPPall with diffuse s and p). The empty orbitals are cut to the natural ones with fillings over about 10⁻⁴, and MP2 adds the rest. The valence is correlated, with the outer core of groups 1 to 12 and the filled d shell of groups 13 and 14. It isn't extrapolated to a complete basis.", "shared_terms": "Every method's value includes the same spin–orbit shift, from two-component X2C with Boettger's screening, in a split-valence basis, with 30% exact and 70% non-collinear Slater exchange, whose spin part is scaled where a transition metal's spin would otherwise change. In tests that scaling itself lowered a state by up to 0.14 eV (2% of an ionisation energy), and which states had it isn't recorded. The shift can also miss much of a degenerate level's lowering, which matters most in small radicals of heavy metals. Adiabatic values and thresholds are for 0 K, with the same unscaled zero-point energies. Vertical ones have none. An affinity is positive where the anion lies below the neutral.", "neutrals_whose_search_was_refined_in_PBE0-D3(BJ)_in_dft": ["MoCl2", "CH3"]}, "checks_against_measurements": ["On 24 measured vertical ionisation energies of transition metals' compounds (d⁰ and d¹⁰ halides and oxides, metallocenes and two carbonyls), ωB97M-V is off by a mean of 0.22 eV (2.3%), which passes the limit of 5% that was set beforehand, as do its trends. It had no case like this one, so this counts as unchecked.", "On 23 measured adiabatic ionisation energies of transition metals' compounds (small oxides, carbonyls, Cp compounds and three monofluorides), ωB97M-V is off by a mean of 0.22 eV (2.9%), which passes the limit of 5% that was set beforehand, as do its trends. It had no case like this one, so this counts as unchecked.", "On 36 measured adiabatic electron affinities of transition metals' compounds (mostly oxides and carbonyls, with only two halides), ωB97M-V is off by a mean of 0.20 eV (9.8%), which passes the limit of 12% that was set beforehand, as do its trends. It had no case like this one, so this counts as unchecked.", "On 14 measured vertical detachment energies (two thirds of them of metal halides' closed-shell anions), ωB97M-V is off by a mean of 0.13 eV (2.7%), but that is too few to judge. It gave no value for 1 more. Its mean signed error is -2.0%, and its largest is 0.22 eV. Its differences between related molecules are 17% off, and 5 of the 5 that are clearly not zero have the right sign. The other methods' mean errors are PBE0-D3(BJ) 11.1% on 14, r²SCAN-D4 15.0% on 14, B2GP-PLYP-D3(BJ) 5.4% on 14, CCSD(T) 1.2% on 14.", "On 16 measured thresholds of dissociative ionisation (of halomethanes, three hydrides and three carbonyls), ωB97M-V is off by a mean of 0.25 eV (2.1%), which passes the limit of 3% that was set beforehand, as do its trends. It had no case like this one, so this counts as unchecked.", "Vertical affinities and the other thresholds have no check of their own."], "check_of_the_search": "120 of these molecules, of up to 25 atoms, were drawn at random and calculated again from other starts, with twice the search. Of 63 main-group ones, 59 kept their ionisation energies and adiabatic affinity within 0.05 eV (about 0.5% of an ionisation energy), and in 1 a value changed by over 0.2 eV or only one search found the ion. Of 57 with a transition metal, 54 kept their ionisation energies and adiabatic affinity within 0.05 eV (about 0.5% of an ionisation energy), and in none a value changed by over 0.2 eV or only one search found the ion.", "check_in_a_second_code": "Psi4 1.11 repeated ωB97M-V's single points for 56 small molecules drawn at random, from its own first guess and with no search for the electronic state. Of 99 adiabatic ionisation energies and affinities, 88 agree within 0.02 eV (about 0.2% of an ionisation energy, or 1% of an affinity), and 9 differ by over 0.1 eV. In 8 of those Psi4's total energies are the higher, as they would be if it stopped in a higher state. The median difference is 0.3 meV. ", "ionisation": {"vertical_ionisation_energy": {"eV": {"ωB97M-V": 8.69, "PBE0-D3(BJ)": 8.58, "r²SCAN-D4": 8.36, "B2GP-PLYP-D3(BJ)": 8.5, "CCSD(T)": 8.57}, "agreement": "They agree on its sign, and span 0.33 eV (4% of ωB97M-V's).", "of_which_eV": {"spin–orbit": -0.01}}, "adiabatic_ionisation_energy": {"eV": {"ωB97M-V": 8.46, "PBE0-D3(BJ)": 8.36, "r²SCAN-D4": 8.2, "B2GP-PLYP-D3(BJ)": 8.29, "CCSD(T)": 8.39}, "agreement": "They agree on its sign, and span 0.26 eV (3% of ωB97M-V's).", "of_which_eV": {"zero-point": 0.01, "spin–orbit": -0.01}}, "the_ion's_relaxation_from_the_neutral's_structure_in_ωB97M-V_eV": -0.24, "the_orbital_that_is_emptied_in_ωB97M-V": {"percent_on": {"Mo 4d": 70, "Cl 3p": 27}, "rms_radius_Å": 1.6, "without_that_electron_it_is_a": "triplet"}}, "attachment": {"vertical_electron_affinity": {"eV": {"ωB97M-V": 1.39, "PBE0-D3(BJ)": 1.39, "r²SCAN-D4": 1.32, "B2GP-PLYP-D3(BJ)": 1.36, "CCSD(T)": 1.44}, "agreement": "They agree on its sign, and span 0.12 eV (9% of ωB97M-V's).", "of_which_eV": {"spin–orbit": 0.0}}, "adiabatic_electron_affinity": {"eV": {"ωB97M-V": 2.11, "PBE0-D3(BJ)": 2.04, "r²SCAN-D4": 1.99, "B2GP-PLYP-D3(BJ)": 2.05, "CCSD(T)": 2.14}, "agreement": "They agree on its sign, and span 0.15 eV (7% of ωB97M-V's).", "of_which_eV": {"zero-point": 0.03, "spin–orbit": 0.0}}, "anion's_vertical_detachment_energy": {"eV": {"ωB97M-V": 2.63, "PBE0-D3(BJ)": 2.62, "r²SCAN-D4": 2.54, "B2GP-PLYP-D3(BJ)": 2.6, "CCSD(T)": 2.65}, "agreement": "They agree on its sign, and span 0.11 eV (4% of ωB97M-V's).", "of_which_eV": {"spin–orbit": -0.01}}, "the_ion's_relaxation_from_the_neutral's_structure_in_ωB97M-V_eV": -0.7, "the_extra_electron's_orbital_in_the_relaxed_anion_in_ωB97M-V": {"percent_on": {"Mo 4d": 75, "Cl 3p": 18}, "rms_radius_Å": 1.6, "without_that_electron_it_is_a": "quartet"}}, "breaking": {"a_threshold_is": "The least energy that an electron has to bring, for two parts at rest in their lowest forms. An ion can appear later than that, since no barrier or rate of breaking is calculated, and attachment happens only at the molecule's resonances, which aren't calculated either. A negative threshold means that the step gives out energy. To break a bond into neutrals or an ion pair, an electron usually has to excite the molecule first, which can take several eV more than the energy given. Only the breaks that are listed were calculated, and another, such as one within a ligand or the loss of H2 or HX, may need less.", "breaks": [{"parts": [{"species": "MoCl2", "name": "molybdenum dichloride", "spins": {"MoCl2": "quintet", "MoCl2⁺": "quartet", "MoCl2⁻": "sextet"}, "in_ωB97M-V_eV": {"adiabatic ionisation energy": 8.69, "adiabatic electron affinity": 2.35}}, {"species": "CH3", "name": "methyl radical", "spins": {"CH3": "doublet", "CH3⁺": "singlet", "CH3⁻": "singlet"}, "in_ωB97M-V_eV": {"adiabatic ionisation energy": 9.74, "adiabatic electron affinity": 0.05}}], "thresholds": [{"bond dissociation energy at 0 K": "MoMeCl2 → MoCl2 + CH3", "eV": {"ωB97M-V": 2.46, "PBE0-D3(BJ)": 2.45, "r²SCAN-D4": 2.38, "B2GP-PLYP-D3(BJ)": 2.48, "CCSD(T)": 2.46}, "agreement": "They agree on its sign, and span 0.10 eV (4% of ωB97M-V's).", "of_which_eV": {"zero-point": -0.14, "spin–orbit": 0.0}}, {"dissociative ionisation": "e⁻ + MoMeCl2 → MoCl2⁺ + CH3 + 2 e⁻", "eV": {"ωB97M-V": 11.15, "PBE0-D3(BJ)": 11.09, "r²SCAN-D4": 10.91, "B2GP-PLYP-D3(BJ)": 11.04, "CCSD(T)": 11.08}, "agreement": "They agree on its sign, and span 0.24 eV (2% of ωB97M-V's).", "of_which_eV": {"zero-point": -0.13, "spin–orbit": -0.01}, "dissociation_energy_of_MoMeCl2⁺_into_these_in_ωB97M-V_eV": 2.69}, {"dissociative ionisation": "e⁻ + MoMeCl2 → MoCl2 + CH3⁺ + 2 e⁻", "eV": {"ωB97M-V": 12.2, "PBE0-D3(BJ)": 12.45, "r²SCAN-D4": 12.54, "B2GP-PLYP-D3(BJ)": 12.25, "CCSD(T)": 12.26}, "agreement": "They agree on its sign, and span 0.34 eV (3% of ωB97M-V's).", "of_which_eV": {"zero-point": -0.1, "spin–orbit": 0.0}, "dissociation_energy_of_MoMeCl2⁺_into_these_in_ωB97M-V_eV": 3.74}, {"dissociative attachment": "e⁻ + MoMeCl2 → MoCl2⁻ + CH3", "eV": {"ωB97M-V": 0.11, "PBE0-D3(BJ)": 0.07, "r²SCAN-D4": 0.05, "B2GP-PLYP-D3(BJ)": 0.12, "CCSD(T)": 0.01}, "agreement": "They leave its sign open, as one is within 0.05 eV of zero, and span 0.11 eV (100% of ωB97M-V's).", "of_which_eV": {"zero-point": -0.15, "spin–orbit": 0.0}, "dissociation_energy_of_MoMeCl2⁻_into_these_in_ωB97M-V_eV": 2.22}, {"dissociative attachment": "e⁻ + MoMeCl2 → MoCl2 + CH3⁻", "eV": {"ωB97M-V": 2.41, "PBE0-D3(BJ)": 2.53, "r²SCAN-D4": 2.51, "B2GP-PLYP-D3(BJ)": 2.53, "CCSD(T)": 2.4}, "agreement": "They agree on its sign, and span 0.13 eV (5% of ωB97M-V's).", "of_which_eV": {"zero-point": -0.17, "spin–orbit": 0.0}, "dissociation_energy_of_MoMeCl2⁻_into_these_in_ωB97M-V_eV": 4.52}, {"ion pair": "e⁻ + MoMeCl2 → MoCl2⁻ + CH3⁺ + e⁻", "eV": {"ωB97M-V": 9.84, "PBE0-D3(BJ)": 10.07, "r²SCAN-D4": 10.2, "B2GP-PLYP-D3(BJ)": 9.89, "CCSD(T)": 9.82}, "agreement": "They agree on its sign, and span 0.38 eV (4% of ωB97M-V's).", "of_which_eV": {"zero-point": -0.11, "spin–orbit": 0.0}}]}, {"parts": [{"species": "MoMeCl", "name": "chloro(methyl)molybdenum", "spins": {"MoMeCl": "quintet", "MoMeCl⁺": "quartet", "MoMeCl⁻": "sextet"}, "in_ωB97M-V_eV": {"adiabatic ionisation energy": 7.97, "adiabatic electron affinity": 1.48}}, {"species": "Cl", "name": "chlorine atom", "spins": {"Cl": "doublet", "Cl⁺": "triplet", "Cl⁻": "singlet"}, "in_ωB97M-V_eV": {"adiabatic ionisation energy": 12.99, "adiabatic electron affinity": 3.59}}], "thresholds": [{"bond dissociation energy at 0 K": "MoMeCl2 → MoMeCl + Cl", "eV": {"ωB97M-V": 4.08, "PBE0-D3(BJ)": 4.06, "r²SCAN-D4": 4.12, "B2GP-PLYP-D3(BJ)": 4.11, "CCSD(T)": 4.06}, "agreement": "They agree on its sign, and span 0.06 eV (1% of ωB97M-V's).", "of_which_eV": {"zero-point": -0.05, "spin–orbit": -0.04}}, {"dissociative ionisation": "e⁻ + MoMeCl2 → MoMeCl⁺ + Cl + 2 e⁻", "eV": {"ωB97M-V": 12.05, "PBE0-D3(BJ)": 12.08, "r²SCAN-D4": 12.2, "B2GP-PLYP-D3(BJ)": 12.12, "CCSD(T)": 12.15}, "agreement": "They agree on its sign, and span 0.15 eV (1% of ωB97M-V's).", "of_which_eV": {"zero-point": -0.05, "spin–orbit": -0.07}, "dissociation_energy_of_MoMeCl2⁺_into_these_in_ωB97M-V_eV": 3.59}, {"dissociative ionisation": "e⁻ + MoMeCl2 → MoMeCl + Cl⁺ + 2 e⁻", "eV": {"ωB97M-V": 17.06, "PBE0-D3(BJ)": 17.03, "r²SCAN-D4": 17.15, "B2GP-PLYP-D3(BJ)": 16.99, "CCSD(T)": 16.96}, "agreement": "They agree on its sign, and span 0.19 eV (1% of ωB97M-V's).", "of_which_eV": {"zero-point": -0.05, "spin–orbit": -0.01}, "dissociation_energy_of_MoMeCl2⁺_into_these_in_ωB97M-V_eV": 8.6}, {"dissociative attachment": "e⁻ + MoMeCl2 → MoMeCl⁻ + Cl", "eV": {"ωB97M-V": 2.6, "PBE0-D3(BJ)": 2.57, "r²SCAN-D4": 2.7, "B2GP-PLYP-D3(BJ)": 2.63, "CCSD(T)": 2.46}, "agreement": "They agree on its sign, and span 0.24 eV (9% of ωB97M-V's).", "of_which_eV": {"zero-point": -0.08, "spin–orbit": -0.04}, "dissociation_energy_of_MoMeCl2⁻_into_these_in_ωB97M-V_eV": 4.72}, {"dissociative attachment": "e⁻ + MoMeCl2 → MoMeCl + Cl⁻", "eV": {"ωB97M-V": 0.49, "PBE0-D3(BJ)": 0.54, "r²SCAN-D4": 0.55, "B2GP-PLYP-D3(BJ)": 0.6, "CCSD(T)": 0.54}, "agreement": "They agree on its sign, and span 0.11 eV (22% of ωB97M-V's).", "of_which_eV": {"zero-point": -0.05, "spin–orbit": 0.0}, "dissociation_energy_of_MoMeCl2⁻_into_these_in_ωB97M-V_eV": 2.61}, {"ion pair": "e⁻ + MoMeCl2 → MoMeCl⁺ + Cl⁻ + e⁻", "eV": {"ωB97M-V": 8.47, "PBE0-D3(BJ)": 8.56, "r²SCAN-D4": 8.63, "B2GP-PLYP-D3(BJ)": 8.61, "CCSD(T)": 8.63}, "agreement": "They agree on its sign, and span 0.16 eV (2% of ωB97M-V's).", "of_which_eV": {"zero-point": -0.05, "spin–orbit": -0.03}}]}], "notes": ["In ωB97M-V the lowest dissociative ionisation here is e⁻ + MoMeCl2 → MoCl2⁺ + CH3 + 2 e⁻, at 11.15 eV. It's the lowest in the other methods too.", "In ωB97M-V the lowest dissociative attachment here is e⁻ + MoMeCl2 → MoCl2⁻ + CH3, at 0.11 eV. It's the lowest in the other methods too."]}, "structures": [{"species": "MoMeCl2", "spin": "quartet", "⟨S²⟩_in_ωB97M-V": 3.77, "spins_relaxed": ["doublet", "quartet"], "starts_relaxed": {"by the learned potential": 30, "by DFT": 10}, "in_ωB97X-D3(BJ)": {"parts": [{"part": "Mo", "count": 1, "Hirshfeld_charge_e": 0.57, "Hirshfeld_spin": 2.73}, {"part": "Me", "count": 1, "distances_Å": {"Mo–C": 2.075}, "Hirshfeld_charge_e": -0.12, "Hirshfeld_spin": 0.06}, {"part": "Cl", "count": 2, "distances_Å": {"Mo–Cl": 2.256}, "Hirshfeld_charge_e": -0.23, "Hirshfeld_spin": 0.11}], "angles_degrees": {"C–Mo–Cl": [115, 116], "Cl–Mo–Cl": [127]}, "zero_point_energy_eV": 1.007, "harmonic_wavenumbers_cm⁻¹": "59 96 100 141 394 420 538 545 613 1214 1418 1430 3025 3108 3137", "atoms_Å": "Mo 0.000 0.000 0.000; C 0.164 -0.058 -2.068; H -0.840 0.078 -2.489; H 0.839 0.701 -2.472; H 0.521 -1.057 -2.351; Cl -1.499 1.473 0.821; Cl 1.648 -1.047 1.130"}}, {"species": "MoMeCl2⁺", "spin": "triplet", "⟨S²⟩_in_ωB97M-V": 2.01, "spins_relaxed": ["singlet", "triplet", "quintet"], "electronic_energies_of_other_low_spins_over_this_one_eV": {"singlet": {"ωB97M-V": 0.32, "PBE0-D3(BJ)": 0.34, "r²SCAN-D4": 0.29, "B2GP-PLYP-D3(BJ)": 0.33, "note": "This is a mixture of spins (⟨S²⟩ is 0.97 in ωB97M-V), so the pure singlet's gap may differ much. It's probably about twice as large."}}, "starts_relaxed": {"by the learned potential": 48, "by DFT": 15}, "in_ωB97X-D3(BJ)": {"parts": [{"part": "Mo", "count": 1, "Hirshfeld_charge_e": 0.87, "Hirshfeld_spin": 1.85}, {"part": "Me", "count": 1, "distances_Å": {"Mo–C": 2.03}, "Hirshfeld_charge_e": 0.07, "Hirshfeld_spin": 0.07}, {"part": "Cl", "count": 2, "distances_Å": {"Mo–Cl": 2.159}, "Hirshfeld_charge_e": 0.03, "Hirshfeld_spin": 0.04}], "angles_degrees": {"C–Mo–Cl": [109], "Cl–Mo–Cl": [130]}, "zero_point_energy_eV": 1.015, "harmonic_wavenumbers_cm⁻¹": "60 67 112 164 468 474 539 568 647 1234 1380 1398 3013 3101 3152", "atoms_Å": "Mo 0.000 0.000 0.000; C 0.455 0.315 -1.953; H -0.501 0.492 -2.466; H 1.140 1.154 -2.099; H 0.895 -0.622 -2.320; Cl -1.306 1.583 0.672; Cl 1.707 -0.887 0.980"}}, {"species": "MoMeCl2⁻", "spin": "quintet", "⟨S²⟩_in_ωB97M-V": 6.02, "spins_relaxed": ["singlet", "triplet", "quintet"], "starts_relaxed": {"by the learned potential": 48, "by DFT": 15}, "in_ωB97X-D3(BJ)": {"parts": [{"part": "Mo", "count": 1, "Hirshfeld_charge_e": 0.26, "Hirshfeld_spin": 3.63}, {"part": "Me", "count": 1, "distances_Å": {"Mo–C": 2.144}, "Hirshfeld_charge_e": -0.33, "Hirshfeld_spin": 0.1}, {"part": "Cl", "count": 2, "distances_Å": {"Mo–Cl": 2.422}, "Hirshfeld_charge_e": -0.47, "Hirshfeld_spin": 0.14}], "angles_degrees": {"C–Mo–Cl": [100, 102], "Cl–Mo–Cl": [158]}, "zero_point_energy_eV": 0.981, "harmonic_wavenumbers_cm⁻¹": "32 78 82 85 280 316 515 573 624 1180 1449 1452 3000 3068 3085", "atoms_Å": "Mo 0.000 0.000 0.000; C -0.132 -0.562 -2.065; H -1.088 -1.070 -2.254; H -0.102 0.325 -2.712; H 0.679 -1.239 -2.358; Cl -1.675 1.748 0.075; Cl 1.721 -1.488 0.832"}}], "run_times": ["search over shapes, conformers and spins, with the learned potential OrbMol-v2, 2 runs (6 to 7 atoms): 14 to 27 s each on 4 vCPUs (Intel Xeon).", "ωB97X-D3(BJ) relaxations of a neutral species, with its vibrations, and its single points in four functionals and with spin–orbit coupling, and its ions at that structure, its Hartree–Fock orbitals and its dipole in small fields, in PySCF, 5 runs (1 to 7 atoms): 20 to 1,158 s each on 4 vCPUs (AMD EPYC, Intel Xeon).", "CCSD(T) in a quadruple-zeta basis, in PySCF, 6 runs (7 atoms): 525 to 1,258 s each on 16 vCPUs (AMD EPYC).", "search over the ions' shapes, conformers and spins, with the learned potential OrbMol-v2, 4 runs (3 to 7 atoms): 19 to 56 s each on 4 vCPUs (AMD EPYC).", "ωB97X-D3(BJ) relaxations of a cation, with its vibrations, and its single points in four functionals and with spin–orbit coupling, in PySCF, 5 runs (1 to 7 atoms): 14 to 1,028 s each on 4 vCPUs (AMD EPYC, Intel Xeon).", "ωB97X-D3(BJ) relaxations of an anion, with its vibrations, and its single points in four functionals and with spin–orbit coupling, in PySCF, 5 runs (1 to 7 atoms): 13 to 967 s each on 4 vCPUs (AMD EPYC, Intel Xeon).", "CCSD(T) in a quadruple-zeta basis, in PySCF, 12 runs (3 to 6 atoms): 232 to 781 s each on 8 vCPUs (AMD EPYC, Intel Xeon).", "CCSD(T) in a quadruple-zeta basis, in PySCF, 6 runs (1 to 4 atoms): 6 to 14 s each on 4 vCPUs (AMD EPYC)."]}